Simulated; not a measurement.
{"formula": "YNb2Co2", "space_group": "I4/mmm", "property": "electric field gradients and quadrupole couplings", "method": {"name": "r²SCAN", "program": "dft", "known_error": "In our tests on 74 crystals, 83 quadrupole couplings of various elements lay typically 10% from the measured ones, and within 25% four times in five, though small ones can be far off."}, "notes": ["The gradients are for atoms at rest. Vzz is the tensor's principal value of largest size. A coupling is the size of eQVzz/h, for the isotope's tabulated quadrupole moment Q (Stone, IAEA, INDC(NDS)-0833, 2021).", "The remaining notes are on the crystal's structure and ground state.", "r²SCAN puts the magnetic metals Cr, Fe and Co too low in energy beside many of their compounds, so one that has been made can seem unstable, most of all where that element is among its competing phases."], "caution": "Some of these results are doubtful; see the notes after them.", "structure": {"cell": {"a": 4.264, "c": 9.778}, "sites": [["Y", "2a", 0, 0, 0], ["Nb", "4d", 0, 0.5, 0.25], ["Co", "4e", 0, 0, 0.3775]], "relaxed_in": "r²SCAN", "starting_structure": "a calculated one from the Alexandria database"}, "values": {"sites": {"Y": {"Vzz_1e21_V_per_m2": 2.49, "asymmetry": 0.0}, "Nb": {"Vzz_1e21_V_per_m2": 8.14, "asymmetry": 0.0, "Vzz_axis": "along c", "isotope": "93Nb", "quadrupole_coupling_size_MHz": 63.0, "highest_NQR_line_MHz": 10.5}, "Co": {"Vzz_1e21_V_per_m2": -4.14, "asymmetry": 0.0, "isotope": "59Co", "quadrupole_coupling_size_MHz": 42.0, "highest_NQR_line_MHz": 9.0}}}, "ground_state": {"method": "r²SCAN", "program": "dft", "energy_above_hull_meV_per_atom": 96, "magnetic_order": "none"}, "notes_on_the_results": {"notes": ["By Löwdin's projections, Nb's d orbitals hold 4.44 electrons, and dxy + dx²−y² − (dxz + dyz)/2 − dz² is −0.04, with z along the axis of Vzz. These counts move charge from anions to cations, so they compare only between sites with like neighbours, and to about 0.03 electron. A positive imbalance makes Vzz more positive, but uneven p orbitals, which aren't counted, often outweigh it.", "At Y and Co, a coarser mesh of k-points may change the gradient by up to a quarter, or by 0.04 × 10²¹ V/m² where it is small."]}, "run_times": {"this_property": ["r²SCAN single point with electric field gradients, 2 runs (5 atoms): 10 s (2,025 k-points) and 32 s (4,500 k-points) on 4 vCPUs.", "r²SCAN single point (5 atoms, 972 k-points): 13 s on 4 vCPUs (AMD EPYC).", "Together these used 3.7 vCPU-minutes."]}}